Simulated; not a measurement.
{"formula": "Nb2PtSe2S4", "space_group": "C2/m", "property": "one free layer's structure and bands, and the energy to peel it off the crystal", "method": {"name": "r²SCAN+rVV10", "program": "dft", "known_error": "In our tests its exfoliation energies lay within the wide scatter of measurements for three crystals and 35% under the one measurement for a fourth, and of gapless layers only graphene has been compared, whose work function it put 0.3 eV too low."}, "notes": ["The layer's values leave out spin–orbit coupling.", "The shortest contact between the crystal's layers is Se–Se.", "The layer was relaxed with about 14 Å of vacuum between its images, keeping its symmetry, and wasn't tested for distortions or unstable vibrations. Its cell is converged to about 0.3% by its stress, with any steps made between relaxations in fixed cells.", "The space group and the ground state are the bulk crystal's, as are the sizes of the errors in the later notes, though their warnings about the method hold for the layer too."], "caution": "Some of these results are doubtful; see the notes after them.", "structure": {"free_layer": {"layer_group_in_its_standard_setting": "c2/m11", "cell": {"a": 3.319, "b": 9.265, "gamma": 100.32}, "columns": ["element", "x", "y", "height_Å"], "atoms": [["Pt", 0.0, 0.0, 0.0], ["Nb", 0.3495, 0.6989, -0.466], ["Nb", 0.6505, 0.3011, 0.466], ["Se", 0.9222, 0.8443, -2.0], ["Se", 0.0779, 0.1557, 2.0], ["S", 0.758, 0.516, -1.274], ["S", 0.1082, 0.2163, -1.234], ["S", 0.8918, 0.7837, 1.234], ["S", 0.242, 0.484, 1.274]], "relaxed_in": "r²SCAN+rVV10"}, "bulk_crystal": {"cell": {"a": 12.301, "b": 3.322, "c": 10.408, "beta": 119.2}, "sites": [["Pt", "2a", 0, 0, 0], ["Nb", "4i", 0.314, 0, 0.7035], ["Se", "4i", 0.2286, 0, 0.1323], ["S", "4i", 0.0152, 0, 0.2321], ["S", "4i", 0.3389, 0, 0.4675]], "relaxed_in": "r²SCAN+rVV10", "starting_structure": "a calculated one from the Open Quantum Materials Database"}}, "values": {"exfoliation_energy_meV_per_Å2": 22.2, "exfoliation_energy_meV_per_atom": 75, "layer_band_gap_eV": 0.0, "layer_states_at_fermi_level_per_eV_per_atom": 0.17, "layer_band_overlap_eV": 0.53, "layer_work_function_eV": 5.45, "layer_magnetic_order": "none", "layer_thickness_between_outermost_nuclei_Å": 4.0, "layer_strain_when_freed_percent": {"least": -0.4, "greatest": -0.1}, "layer_spacing_in_the_crystal_Å": 6.11, "shortest_contact_between_layers_Å": 3.47}, "ground_state": {"method": "r²SCAN+rVV10", "program": "dft", "energy_above_hull_meV_per_atom": 44, "magnetic_order": "none"}, "notes_on_the_results": {"notes": ["The layer's bands overlap only slightly, and the method makes gaps too narrow, so the real layer may have one."]}, "run_times": {"this_property": ["r²SCAN+rVV10 single point, 14 runs (9 atoms): from 14 s (102 k-points, cell with vacuum) to 40 s (1,122 k-points) on 16 vCPUs (AMD EPYC), summing to 6.1 min.", "r²SCAN+rVV10 relaxation in a fixed cell, 4 runs (9 atoms, 102 k-points, cell with vacuum): from 16 s (4 steps) to 20 s (5 steps) on 16 vCPUs (AMD EPYC), summing to 72 s.", "r²SCAN+rVV10 single point with band energies, 3 runs (9 atoms, 102 k-points, cell with vacuum): from 13 s (bands at 30 k-points) to 18 s (bands at 114 k-points) on 16 vCPUs (AMD EPYC), summing to 46 s.", "Together these used 2.2 vCPU-hours."]}}